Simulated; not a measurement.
{"formula": "BiMnO4", "space_group": "P2/c", "property": "effective masses", "method": {"name": "r²SCAN+U without spin–orbit coupling or phonons, as the bare bands' conductivity masses, averaged over each edge's carriers at 300 K", "program": "The DFT code and BoltzTraP2 26.3.1"}, "notes": ["A carrier's mass is the harmonic mean over directions.", "The distance to the next band is the least at one k-point, among the states within 0.1 eV of the edge.", "Spin–orbit coupling on its heavy atoms can change the masses markedly.", "The moments are held in their order, which a real crystal may have lost at 300 K. Another order, even of nearly the same energy, can halve or double a heavy mass.", "These masses can depend strongly on the U, and with the same U two codes differed by a quarter in one of our tests. Real carriers in such a crystal may hop as small polarons, which are left out.", "The remaining notes are on the crystal's structure and ground state.", "In our tests on oxides, the gap in r²SCAN with a U missed measured ones by 0.5 eV on average, and was about as often too wide as too narrow.", "r²SCAN+U can choose the wrong magnetic order, or give one to a crystal that really has none."], "caution": "Some of these results are doubtful; see the notes after them.", "values": {"electron_mass_mₑ": 1.5, "electron_masses_by_direction_mₑ": {"at 7° from the normal to the ab plane": 0.8, "at 7° from a": 2.5, "along b": 3.1}, "electron_density_of_states_mass_mₑ": 2.8, "effective_density_of_conduction_states_at_300_K_per_cm3": 1.2e+20, "distance_to_the_next_conduction_band_of_its_spin_eV": 0.04, "hole_mass_mₑ": 3.0, "hole_masses_by_direction_mₑ": {"at 17° from a": 1.7, "at 17° from the normal to the ab plane": 4.3, "along b": 5.8}, "hole_density_of_states_mass_mₑ": 5.9, "effective_density_of_valence_states_at_300_K_per_cm3": 3.6e+20, "distance_to_the_next_valence_band_of_its_spin_eV": 0.0}, "structure": {"cell": {"a": 5.718, "b": 8.538, "c": 6.815, "beta": 112.69}, "sites": [["Bi", "2e", 0, 0.1255, 0.25], ["Bi", "2f", 0.5, 0.3696, 0.25], ["Mn", "2e", 0, 0.7554, 0.25], ["Mn", "2f", 0.5, 0.7788, 0.25], ["O", "4g", 0.1338, 0.2524, 0.0506], ["O", "4g", 0.2119, 0.0805, 0.7283], ["O", "4g", 0.2767, 0.3723, 0.7696], ["O", "4g", 0.3603, 0.2174, 0.4498]], "relaxed_in": "r²SCAN+U (U = 1.7 eV on Mn)", "starting_structure": "a calculated one from the Alexandria database"}, "ground_state": {"method": "r²SCAN+U", "program": "dft", "energy_above_hull_meV_per_atom": 100, "magnetic_order": "antiferromagnetic"}, "notes_on_the_results": {"notes": ["The gap of these bands, 0.61 eV, is well under HSE06's, 1.24, but HSE06 can overstate the gaps of such compounds, so either may be the nearer.", "The magnetic cell is twice as large as the crystal's primitive cell. That folds the bands, so the next band can be the same one, brought from another wavevector.", "The remaining notes are on the crystal's structure and ground state.", "The crystal's relaxation began in space group C2/c with 12 atoms in the primitive cell, and didn't keep that symmetry.", "The ground state's band edges weren't searched for again with spin–orbit coupling, so its gap with that may be too wide."], "on_the_method": {"known_error": "We have no test on magnets or on bands as narrow as its holes', whose masses depend strongly on the functional and the U, and whose real carriers often hop as small polarons."}}, "run_times": {"this_property": ["r²SCAN+U single point with band energies, 10 runs (48 atoms, 192 k-points, spin-polarised): from 95 s (bands at 2 k-points) to 5.0 min (bands at 160 k-points) on 16 vCPUs, summing to 37 min.", "BoltzTraP2, band interpolation and Boltzmann transport (48 atoms, 16 bands, 503 irreducible k-points): 14 s on 4 vCPUs (Intel Xeon).", "Together these used 9.9 vCPU-hours."]}}